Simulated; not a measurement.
{"step": "SiClOH* → SiOH* + Cl*", "face": "Mo₃Si(110)", "about": "Part of a network of reactions for the thermal atomic layer deposition of Mo3Si on itself. The slab was cut from the crystal at rev-vdW-DF2's lattice (a = 4.891 Å), and is 6.7 Å thick, with its lowest 44% of atoms held and Si outermost. In rev-vdW-DF2 it had the lowest surface energy of 15 endings of 5 low-index faces that aren't polar, each in its smallest cell, at chemical potentials midway between those of the film's equilibria with its two neighbouring solids. In rev-vdW-DF2's tests of this slab with Cl, CO and an adatom, a finer k-mesh than the energies' moved an energy of adsorption by up to 0.008 eV (0.5%), a wider cell (where the site was the same) by 0.005 eV (0.3%), and more held layers by 0.05 eV (3.1%), where the percentages are of those energies' mean size.", "method": "Plane-wave PAW DFT in our DFT code. rev-vdW-DF2 made the structures and vibrations, from starts that learned potentials proposed, and r²SCAN+rVV10, optB88-vdW and RPBE are single points on those structures. optB88-vdW is close kin to rev-vdW-DF2, so their agreement shows little, and RPBE has no dispersion, so it binds large fragments too weakly. A star marks what is adsorbed. Each fragment is alone in its cell on a clean face, where a film that grows is crowded and rough. Energies are electronic, with no zero-point energy unless they say so. The slab is Mo48Si24, with its lowest 32 atoms held, in a cell of 1.35 nm² by 25 Å, with a dipole correction. Its k-mesh is 2×2 shifted for structures and 3×3 shifted for energies, which are extrapolated from a Gaussian smearing of 0.2 eV. Each energy had a search for lower electronic states. rev-vdW-DF2's also tested for a magnet, and the other methods have spin only where it found one. Wavenumbers are with the slab held still, so by the reduced mass the stretch of a bond to one of its atoms is too low, by up to about half where that atom is much the lighter. Reactants and products are each at their lowest found, and apart, from runs that aren't among those timed here. Atoms count as bonded within 1.22 times the sum of their covalent radii plus 0.1 Å, and hollows of different stacking aren't told apart.", "search": "The learned potential PET-MAD began 18 scans and 40 guesses with the bonds half made, and refined the lowest, which it also tried at 24 other places. Another learned potential climbed from 32 copies of the lowest tops. DFT tried 4 of the lowest paths, and a lower one may exist. Moves between sites and conformers are taken to be faster than the step. One calculator jumped between all these structures, which is the likely cause of any warning on its trajectory's energy.", "known_errors": ["Against 15 barriers of small molecules on Ru, Rh, Ir and NiAl, derived from measurements (three are those of functionals that match molecular beams, one of them RPBE), the mean absolute error was 0.41 eV (46% of the mean size) in rev-vdW-DF2, 0.50 (55%) in r²SCAN+rVV10, 0.35 (39%) in optB88-vdW and 0.16 (18%) in RPBE. On average rev-vdW-DF2 put the 7 from the gas 0.56 eV (77%) too low, the 5 splittings on the surface 0.29 eV (31%) too low and the 3 recombinations 0.28 eV (22%) too high. In rev-vdW-DF2, 29 differences between them of over 0.2 eV (0.87 on average) were 58% off, and 86% had the right sign. So rev-vdW-DF2 missed our pass mark (0.2 eV and 25%, with differences under 50% off and 85% right in sign). RPBE met it. Trends between faces are barely tested. No measured case had a halogen, a precursor or a large ligand, or was on Mo or a silicide.", "A random 162 steps were searched again on PET-MAD alone, about three times as hard and from another seed. In rev-vdW-DF2 its top was over 0.1 eV lower (about 14% of a typical barrier) in 24, and that much higher in 11. Only 10 of the lower ones were converged saddles that lead to the products, and those were at most 0.5 eV lower.", "As a test of the program alone, VASP made r²SCAN+rVV10 single points on the same structures for 1099 steps of smaller fragments without spin. Its barriers differed from our DFT code's by a mean 0.004 eV (0.6% of their mean size), and by at most 0.03."], "outcome": "The top is a saddle that was converged on DFT's forces, with a negative curvature along its mode. DFT relaxations from its two sides gave the structures before and after it. Those could stop at 0.05 eV/Å, so either may be a shelf and no true minimum.", "top_above_the_reactants_eV": {"rev-vdW-DF2": 0.37, "r²SCAN+rVV10": 0.49, "optB88-vdW": 0.36, "RPBE": 0.43, "range": "0.13 eV, 32% of their mean size (0.13 eV without RPBE)"}, "reaction_energy_eV": {"rev-vdW-DF2": 0.07, "r²SCAN+rVV10": 0.09, "optB88-vdW": 0.11, "RPBE": 0.06, "range": "0.05 eV, of values near zero (0.04 eV without RPBE)", "signs": "agree"}, "rates": {"about": "By transition-state theory, at kT/h over the highest in free energy of the top and the two sides, with no tunnelling, diffusion or count of equivalent paths. Where two fragments meet, a constant is per site, and is to be multiplied by both coverages. The adsorbate's atoms vibrate harmonically on a rigid slab, with imaginary modes and those under 50 cm⁻¹ raised to that, which understates the entropy of what is loosely bound.", "°C": [200, 300, 400], "forward": {"rev-vdW-DF2_zero_point_change_to_the_top_eV": -0.04, "rev-vdW-DF2_prefactor_over_the_top_at_300_°C_per_s": "1.8e+13", "log10_rate_constant_per_s": {"rev-vdW-DF2": [9.7, 10.4, 10.9], "r²SCAN+rVV10": [8.4, 9.3, 9.9], "optB88-vdW": [9.8, 10.4, 10.9], "RPBE": [9.1, 9.9, 10.4], "range": [1.4, 1.1, 1.0], "range_without_RPBE": [1.4, 1.1, 1.0]}}, "backward": {"rev-vdW-DF2_zero_point_change_to_the_top_eV": -0.01, "rev-vdW-DF2_prefactor_over_the_top_at_300_°C_per_s": "6.5e+12", "log10_rate_constant_per_s": {"rev-vdW-DF2": [9.8, 10.3, 10.7], "r²SCAN+rVV10": [8.7, 9.4, 9.9], "optB88-vdW": [10.3, 10.7, 11.1], "RPBE": [9.1, 9.8, 10.2], "range": [1.6, 1.3, 1.2], "range_without_RPBE": [1.6, 1.3, 1.2]}}}, "in_rev-vdW-DF2": {"apart": {"SiClOH*": "O to 1 Mo; Si to 2 Mo and 1 Si", "Cl*": "Cl to 1 Mo and 1 Si", "SiOH*": "Si to 2 Mo and 2 Si"}, "along_the_path": {"before": {"eV_against_the_top_on_the_structures_mesh": -0.36, "parting_Si3–Cl4_Å": 2.23, "bonded": "Si to 1 Mo and 1 Si; Cl to 1 Mo"}, "top": {"eV_against_the_top_on_the_structures_mesh": 0.0, "parting_Si3–Cl4_Å": 2.99, "bonded": "Si to 2 Mo and 1 Si; Cl to 1 Mo"}, "after": {"eV_against_the_top_on_the_structures_mesh": -0.27, "parting_Si3–Cl4_Å": 3.98, "bonded": "Si to 2 Mo and 2 Si; Cl to 1 Mo"}}, "at_the_top": {"bonds_to_the_slab_Å": {"Si3–Si(s)": [2.37], "Si3–Mo(s)": [2.38, 3.03], "Cl4–Mo(s)": [2.49]}, "own_bonds_Å": {"O1–H2": 0.97, "O1–Si3": 1.64}, "bader_charge_e": -0.47, "bader_charges_e": {"O1": -1.38, "H2": 0.59, "Si3": 0.92, "Cl4": -0.6}, "work_function_eV": {"clean": 4.7, "with_it": 4.77}, "d_band_centre_of_the_bonded_atoms_when_clean_eV": -0.28, "largest_move_of_a_slab_atom_Å": 0.18, "wavenumbers_cm-1": "133i 66 84 101 133 207 238 243 273 760 911 3704", "structure_Å": "O1 0.00 0.00 3.06; H2 -0.49 -0.69 3.54; Si3 0.38 -0.26 1.49; Cl4 1.96 -2.74 2.04; Mo(s) -1.78 0.08 -0.61; Mo(s) 1.45 0.37 -0.55; Si(s) -0.29 -1.96 -0.02; Mo(s) 2.17 -2.79 -0.44"}}, "run_times": ["a search for a fragment's poses with the learned potential PET-MAD (76 atoms): 519 s on 16 vCPUs (AMD EPYC).", "a search for a step's saddles with the learned potential PET-MAD (76 atoms): 1,079 s on 16 vCPUs (AMD EPYC).", "rev-vdW-DF2 search for a saddle and its ends in our DFT code, with the learned potential PET-MAD choosing the steps, 2 runs (76 atoms): 497 to 824 s each on 16 vCPUs (AMD EPYC).", "rev-vdW-DF2 relaxation of a slab in our DFT code (72 atoms): 31 s on 16 vCPUs (AMD EPYC).", "rev-vdW-DF2 single point on a slab in our DFT code, with a search for lower electronic states, 3 runs (72 to 76 atoms): 15 to 388 s each on 16 vCPUs (AMD EPYC).", "r²SCAN+rVV10 single point on a slab in our DFT code, with a search for lower electronic states, 2 runs (72 to 76 atoms): 108 to 195 s each on 16 vCPUs (AMD EPYC).", "optB88-vdW single point on a slab in our DFT code, with a search for lower electronic states, 2 runs (72 to 76 atoms): 43 to 102 s each on 16 vCPUs (AMD EPYC).", "RPBE single point on a slab in our DFT code, with a search for lower electronic states, 2 runs (72 to 76 atoms): 35 to 65 s each on 16 vCPUs (AMD EPYC).", "searches for saddles and their ends with a learned potential, and not DFT (76 atoms): 19 s on one shared H100.", "rev-vdW-DF2 force constants of an adsorbate by finite differences in our DFT code (76 atoms): 522 s on 16 vCPUs (AMD EPYC)."]}